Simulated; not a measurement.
{"formula": "K2FeIrO6", "space_group": "Fm-3m", "property": "Mössbauer parameters", "of": {"nucleus": "193Ir"}, "method": {"name": "r²SCAN", "program": "dft", "known_error": "These runs use the DFT code's usual PAW data, as the ground state did."}, "notes": ["The hyperfine field rests on the calculated magnetic order, leaves out its orbital and dipolar parts, which can be as large, and isn't given as a value. It has hardly been tested at this nucleus, and may be several times off.", "Spin–orbit coupling is left out, which can move the gradients at and beside Ir. In our tests it moved some heavy elements' by next to nothing, and Bi's in Bi₂Se₃ by over half.", "The gradients are those of the magnetic state, whose order, uneven filling of the orbitals or slight distortion can give a site a gradient or an asymmetry that the structure's symmetry forbids.", "The gradient at Ir depends on how its open d shell is filled, which spin–orbit coupling, left out here, can change. In our tests on four salts of Fe with nearly degenerate d orbitals, the splittings were mostly 1.6 to 3 times too large.", "The remaining notes are on the crystal's structure and ground state.", "The magnetic orders were compared without spin–orbit coupling, which is strong on Ir, and can change which is lowest.", "r²SCAN+U can choose the wrong magnetic order, or give one to a crystal that really has none."], "caution": "The crystal's structure or ground state is in some doubt; see the notes after the results.", "values": {"sites": {"Ir": {"isomer_shift_mm_per_s": 1.31, "quadrupole_splitting_mm_per_s": -0.42, "Vzz_1e21_V_per_m2": -2.74, "asymmetry": 0, "Vzz_axis": "along ⟨111⟩", "contact_hyperfine_field_T": null}}}, "structure": {"cell": {"a": 7.833}, "sites": [["K", "8c", 0.25, 0.25, 0.25], ["Fe", "4a", 0, 0, 0], ["Ir", "4b", 0.5, 0.5, 0.5], ["O", "24e", 0.2576, 0, 0]], "relaxed_in": "r²SCAN+U (U = 2.5 eV on Fe)", "starting_structure": "a calculated one from the Open Quantum Materials Database"}, "ground_state": {"method": "r²SCAN+U", "program": "dft", "energy_above_hull_meV_per_atom": 40, "magnetic_order": "antiferromagnetic"}, "notes_on_the_results": {"notes": ["The parameters are for atoms at rest. Velocities are for the γ ray of 73 keV. They are calculated without the U, on the structure and in the magnetic order that r²SCAN+U gave. The splitting has the sign of eQVzz, for the ground level's tabulated quadrupole moment Q of +751 mb (Stone, IAEA, INDC(NDS)-0833, 2021).", "At Ir the calculation gives a contact hyperfine field of size 50.5 T.", "By Löwdin's projections in the DFT code, Ir's d orbitals hold 6.50 electrons, and dxy + dx²−y² − (dxz + dyz)/2 − dz² is −0.02, with z along the axis of Vzz. These counts move charge from anions to cations, so they compare only between sites with like neighbours, and to about 0.03 electron. A positive imbalance makes Vzz more positive, but uneven p orbitals, which aren't counted, often outweigh it.", "The isomer shift is against Ir metal, from the density at the nucleus by a straight line that is fitted to the measured shifts of 7 sites. So few sites make the known error itself unsure, and five of them are complex ions, which we calculated in salts of our own choice.", "The structure's symmetry would allow no gradient at Ir, but the magnetic order, or a distortion too slight to be shown, breaks that symmetry.", "The remaining notes are on the crystal's structure and ground state.", "In its magnetic order, a distortion shifts atoms by up to 0.07 Å, which is averaged out in the structure that is given.", "The electrons with a U may settle in several states, and this is the lowest that a search found in this cell.", "The crystal comes out as a metal with its U, which suits insulators: a U favours moments, and an order of charges or orbitals that would open a gap can be missed."]}, "run_times": {"this_property": ["r²SCAN single point with electric field gradients (20 atoms, 864 k-points, spin-polarised): 83 s on 16 vCPUs (Intel Xeon).", "r²SCAN single point with electric field gradients on a coarser k-mesh as a check (20 atoms, 392 k-points, spin-polarised): 4.9 min on 4 vCPUs (Intel Xeon).", "r²SCAN single point (20 atoms, 32 k-points, spin-polarised): 52 s on 4 vCPUs (Intel Xeon).", "r²SCAN single point, 2 runs (20 atoms, 392 k-points, spin-polarised): 69 to 76 s each on 16 vCPUs (Intel Xeon).", "Together these used 84 vCPU-minutes."]}}